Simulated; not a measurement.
{"formula": "Ba5Sr2MgZn2", "space_group": "P4/mbm", "property": "relaxed structure and formation energy", "method": {"name": "r²SCAN", "program": "dft", "known_error": "On alloys and other crystals with few anions or none in our tests, it missed measured formation enthalpies by 0.05 eV per atom and volumes by 1.5% on average. Its competing phases and elements may have used any of our builds. Put on one zero, their energies agreed within 0.13 meV per atom in nine of ten, but about one magnetic run in fifty ended in another state."}, "notes": ["A learned potential took the relaxation's first steps, and DFT finished it. No distortion of lower symmetry was looked for, except any that an order of spins or orbitals brings, so the crystal may be unstable against one.", "The hull is built from a list of measured and predicted phases of these elements, in the same method. Most of those were relaxed by a learned potential and then loosely by DFT, which in a few left the potential's cell as it was.", "The states at the Fermi level are averaged over about 0.1 eV.", "A label such as Ba1 counts that element's sites, in the structure's order.", "Our list of phases has no other structure of this formula, so none was compared."], "caution": "Some of these results are doubtful; see the notes after them.", "values": {"formation_energy_eV_per_atom": -0.077, "energy_above_hull_meV_per_atom": 32, "cohesive_energy_eV_per_atom": 1.92, "band_gap_eV": 0.0, "states_at_fermi_level_per_eV_per_atom": 0.83, "unenhanced_sommerfeld_coefficient_mJ_per_K2_per_mol_of_atoms": 1.95, "density_g_per_cm3": 3.57, "volume_Å3_per_atom": 47.36, "magnetic_order": "antiferromagnetic", "kind_of_order_is_decided_in_this_method": true, "net_moment_μB_per_formula_unit": 0.0, "dimensions_of_bonding": 3, "is_polar": false, "nearest_neighbours_Å": {"Ba–Zn": 3.44, "Sr–Zn": 3.67, "Ba–Mg": 3.82}, "neighbours": {"Ba1": "4 Zn at 3.54 Å, 6 Ba (4 at 4.37 and 2 at 4.46 Å) and 4 Sr at 4.48 Å", "Ba2": "2 Zn at 3.44 Å (81° apart), 2 Mg at 3.82 Å, 4 Sr (2 at 4.36 and 2 at 4.47 Å) and 5 Ba (1 at 4.37, 2 at 4.38 and 2 at 4.46 Å)", "Sr": "1 Zn at 3.67 Å, 10 Ba (4 at 4.36, 4 at 4.47 and 2 at 4.48 Å) and 2 Sr at 4.46 Å", "Mg": "8 Ba at 3.82 Å [cube]", "Zn": "6 Ba (4 at 3.44 and 2 at 3.54 Å) and 1 Sr at 3.67 Å"}, "lowest_mixture_of_other_formulas": [{"formula": "Ba2Zn", "space_group": "I4/mmm", "share_of_atoms": 0.6, "formation_energy_eV_per_atom": -0.149, "structure_is_from": "the Materials Project"}, {"formula": "SrMg2", "space_group": "P6_3/mmc", "share_of_atoms": 0.15, "formation_energy_eV_per_atom": -0.111, "structure_is_from": "the Materials Project"}, {"formula": "BaSr17", "space_group": "C2/m", "share_of_atoms": 0.144, "formation_energy_eV_per_atom": -0.006, "structure_is_by_analogy": true}, {"formula": "Ba13Sr2", "space_group": "P-1", "share_of_atoms": 0.106, "formation_energy_eV_per_atom": -0.022, "structure_is_from": "Alexandria"}], "energy_above_that_mixture_meV_per_atom": 32}, "structure": {"cell": {"a": 14.569, "c": 4.462}, "sites": [["Ba", "2c", 0, 0.5, 0.5], ["Ba", "8j", 0.0552, 0.2053, 0.5], ["Sr", "4g", 0.1885, 0.6885, 0], ["Mg", "2a", 0, 0, 0], ["Zn", "4g", 0.3668, 0.8668, 0]], "relaxed_in": "r²SCAN", "before_relaxation": {"source": "a calculated one from the Alexandria database", "space_group": "P4/mbm", "cell": {"a": 14.52, "c": 4.436}, "sites": [["Ba", "2c", 0, 0.5, 0.5], ["Ba", "8j", 0.049, 0.206, 0.5], ["Sr", "4g", 0.1932, 0.6932, 0], ["Mg", "2a", 0, 0, 0], ["Zn", "4g", 0.367, 0.867, 0]]}}, "notes_on_the_results": {"notes": ["The formation energy is relative to bcc Ba, fcc Sr (ferromagnetic in r²SCAN, unlike the real metal; the moments lower that metal by about 8 meV per Sr atom), hcp Mg and hcp Zn.", "Only some starts reach its moments, and DFT often gives such a metal moments that the real one lacks, so this one's may not be real.", "In its magnetic order, a distortion strains the crystal by up to 1.0% and shifts atoms by up to 0.05 Å, which is averaged out in the structure that is given."]}, "run_times": {"relaxation_and_ground_state": ["The learned potential PET-MAD, first guess at the structure, which DFT may not use (20 atoms): 11 s on 4 vCPUs (AMD EPYC).", "r²SCAN single point, 2 runs (20 atoms): 24 s (32 k-points, light settings) and 3.3 min (12 k-points, spin-polarised) on 4 vCPUs (Intel Xeon).", "r²SCAN single point, 23 runs (spin-polarised, light settings): from 30 s (40 atoms, 16 k-points) to 1.9 min (20 atoms, 32 k-points) on 16 vCPUs, summing to 22 min.", "r²SCAN relaxation, 10 runs (20 atoms): from 15 s (40 k-points, 5 steps) to 5.8 min (40 k-points, spin-polarised, 6 steps) on 16 vCPUs, summing to 24 min.", "r²SCAN single point with band energies (20 atoms, 108 k-points, bands at 87 k-points, spin-polarised): 6.6 min on 16 vCPUs (Intel Xeon).", "Together these used 14 vCPU-hours."]}}